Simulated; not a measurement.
{"formula": "Tl2Cr2AsS6", "space_group": "C2/m", "property": "magnetic ground state among collinear orders", "method": {"name": "r²SCAN", "program": "dft", "known_error": "On insulators without a U in our tests, it told rightly whether a magnet has a net moment or is an antiferromagnet in 124 of 135, missed measured ordered moments by 0.4 μB on average, and gave an order to 9 of 22 that really have none. Its competing phases and elements may have used any of our builds. Put on one zero, their energies agreed within 0.13 meV per atom in nine of ten, but about one magnetic run in fifty ended in another state."}, "notes": ["The moments are spins alone, and a site's is that within a sphere whose radius is about 0.4 of its atom's shortest bond.", "A label such as S1 counts that element's sites, in the structure's order.", "The values with spin–orbit coupling rest on a further run, with no atom moved and the spins started along c. All the others leave it out."], "caution": "Some of these results are doubtful; see the notes after them.", "values": {"magnetic_order": "antiferromagnetic", "kind_of_order_is_decided_in_this_method": false, "net_moment_μB_per_formula_unit": 0.0, "site_moments_μB": {"Cr": [2.65, -2.65], "As": [0.03, -0.03], "S1": [0.11, -0.11], "S2": [0.1, -0.1]}, "with_spin_orbit": {"sizes_of_spin_moments_μB": {"Cr": 2.65}}, "without_it_on_the_same_k_points": {"sizes_of_spin_moments_μB": {"Cr": 2.65}}, "list_of_orders": [{"order": "the ground state's order (spins opposed in none of the Cr–Cr pairs at 3.55 Å and all at 7.72 Å)", "energy_meV_per_magnetic_atom": -0.9}, {"order": "spins opposed in none of the Cr–Cr pairs at 3.55 Å and half at 7.72 Å", "energy_meV_per_magnetic_atom": -0.5}, {"order": "parallel spins", "energy_meV_per_magnetic_atom": 0}, {"order": "spins opposed in half of the Cr–Cr pairs at 3.55 Å and none at 7.72 Å", "energy_meV_per_magnetic_atom": 132}, {"order": "spins opposed in all of the Cr–Cr pairs at 3.55 Å and all at 7.72 Å", "energy_meV_per_magnetic_atom": 139}]}, "structure": {"cell": {"a": 6.168, "b": 10.675, "c": 7.711, "beta": 105.09}, "sites": [["Tl", "4g", 0, 0.165, 0], ["Cr", "4h", 0, 0.3324, 0.5], ["As", "2c", 0, 0, 0.5], ["S", "4i", 0.2861, 0, 0.3258], ["S", "8j", 0.2279, 0.1696, 0.6745]], "relaxed_in": "r²SCAN", "starting_structure": "a calculated one from the Alexandria database"}, "ground_state": {"method": "r²SCAN", "program": "dft", "energy_above_hull_meV_per_atom": 22}, "notes_on_the_results": {"notes": ["By their coarse meshes of k-points, the list's energies can be several meV off.", "The magnetic order is undecided, since the lowest states are too close to rank with confidence. One of them has a net moment of 5.0 μB per formula unit, and the values are for another. Spins are parallel out to 7.13 Å, and opposed in all of the Cr–Cr pairs at 7.72 Å and in all at 8.50 Å. The spins form alternating (001) layers, 7.4 Å apart.", "This is the lowest state found from 14 collinear starts. The list's distances and energies, per Cr, are from rougher runs with fewer k-points, on the structure relaxed from parallel spins. With the two compared states relaxed and with the full k-points, this state lies 0.9 meV per Cr below parallel spins. The gap depends on the order: in r²SCAN and on the same k-points, another state, with a net moment of 5.0 μB per formula unit, has a gap that is 0.21 eV narrower. The list leaves out further states, from +132 up. In the list, the state at +139 is a metal.", "Without a U, the gap in r²SCAN of a compound with moments on an open d shell can be several times too narrow."]}}